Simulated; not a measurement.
{"formula": "YN", "space_group": "Fm-3m", "property": "the band gap in LAK, TASK, mTASK or HLE17, semilocal stand-ins for a hybrid", "method": {"name": "a meta-GGA made for gaps, starting from the crystal as relaxed in r²SCAN", "program": "VASP 6.6.1", "settings": {"functional": "HLE17"}, "run_in": "HLE17", "in_general": "Each meta-GGA is self-consistent on the ground state's structure and magnetic order, without spin–orbit coupling. In our tests against measured gaps, mean errors for s–p semiconductors and wide-gap insulators were: TASK +0.1 and −0.5 eV, mTASK +0.4 and +0.5, LAK −0.2 and −2.4, HLE17 −0.3 and −1.7, and r²SCAN −0.6 and −2.5. All were low for oxides with empty d shells, and TASK averaged −0.7 in oxides and fluorides. VASP gives the levels, and our own scripts find the band edges. Any check in GPAW calls Libxc through a wrapper of our own for LAK and HLE17, and makes some of its PAW files afresh.", "caveats": ["HLE17's authors scaled its exchange and correlation empirically, partly to match semiconductors' measured band gaps, and this crystal may have been among those used."]}, "structure": {"cell": {"a": 4.896}, "sites": [["Y", "4a", 0, 0, 0], ["N", "4b", 0.5, 0.5, 0.5]], "relaxed_in": "r²SCAN", "starting_structure": "a measured one from the Crystallography Open Database"}, "values": {"band_gap_in_HLE17_in_eV": 0.76, "excess_of_the_least_direct_gap_over_the_band_gap_in_HLE17_in_eV": 0.43}, "notes_on_the_results": {"notes": ["Band gap in HLE17, by VASP, on the structure that r²SCAN gave: 0.76 eV, indirect, from Γ to X. The least direct gap is 1.19 eV, at X.", "Band gap in r²SCAN itself, by our DFT code in the ground state: 0.58 eV, indirect, from Γ to X."]}, "run_times": {"this_calculation": ["VASP, HLE17 ground state and band-edge search (2 atoms, 9×9×9 k-mesh): 33 s on 16 vCPUs (AMD EPYC)."]}}